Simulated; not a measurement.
{"formula": "Li4NiTaO6", "space_group": "C2", "property": "band gap", "method": {"name": "HSE06, without phonons or spin–orbit coupling, but for the values that name the coupling", "program": "dft", "known_error": "In our tests on 44 magnetic insulators of 3d metals, HSE06 missed the measured gap, mostly an edge of absorption, by 0.7 eV on average, and was usually too wide."}, "notes": ["Whether the gap is direct is judged in the zone of the magnetic cell, which is twice as large as the crystal's primitive cell and folds its bands.", "That is with the moments along c, and is only an estimate, since a magnet's band edges may be other states in the two methods.", "The remaining notes are on the crystal's structure and ground state.", "r²SCAN+U can choose the wrong magnetic order, or give one to a crystal that really has none."], "caution": "The crystal's structure or ground state is in some doubt; see the notes after the results.", "values": {"band_gap_eV": 2.19, "gap_type": "indirect", "least_direct_gap_eV": 2.44, "band_gap_with_spin_orbit_eV": 2.19, "sizes_of_the_largest_moments_within_atomic_spheres_μB": {"Ni": 0.88}}, "structure": {"cell": {"a": 5.017, "b": 8.864, "c": 5.058, "beta": 107.99}, "sites": [["Li", "2a", 0, 0, 0], ["Li", "2a", 0, 0.317, 0], ["Li", "2a", 0, 0.6822, 0], ["Li", "2b", 0, 0.1672, 0.5], ["Ni", "2b", 0, 0.8337, 0.5], ["Ta", "2b", 0, 0.5053, 0.5], ["O", "4c", 0.2311, 0.6615, 0.7384], ["O", "4c", 0.2405, 0.8404, 0.2793], ["O", "4c", 0.2432, 0.487, 0.2623]], "relaxed_in": "r²SCAN+U (U = 2.4 eV on Ni)", "starting_structure": "a calculated one from the Open Quantum Materials Database"}, "ground_state": {"method": "r²SCAN+U", "program": "dft", "energy_above_hull_meV_per_atom": 31, "band_gap_eV": 0.77, "band_gap_with_spin_orbit_eV": 0.76, "magnetic_order": "antiferromagnetic", "kind_of_order_is_decided_in_this_method": false}, "notes_on_the_results": {"notes": ["Spin–orbit coupling doesn't change the gap in r²SCAN+U on this structure, and so is taken not to change HSE06's.", "The remaining notes are on the crystal's structure and ground state.", "The magnetic order is undecided, since the lowest states are too close to rank with confidence.", "The gap depends on the order: in r²SCAN+U and on the same k-points, another state, with a net moment of 1.0 μB per formula unit, has a gap that is 0.17 eV narrower."]}, "run_times": {"this_property": ["HSE06 single point with band energies (24 atoms, 32 k-points, bands at 1 k-point, spin-polarised): 73 s on 16 vCPUs (Intel Xeon)."]}}